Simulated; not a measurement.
{"formula": "Al6C3N2", "space_group": "R-3m", "property": "point defect", "of": {"defect": "N on C's site", "site": ["C", "6c", 0, 0, 0.1349]}, "method": {"name": "HSE06 supercell at one k-point, with the atoms held where r²SCAN left them after a search in PBEsol, and corrected for its size", "program": "VASP 6.6.1, with our DFT code for the band gap and the permittivities, and pydefect 0.10.1 for the correction", "known_error": "This sort of defect wasn't checked systematically, but donors' levels deeper than 0.1 eV were 0.3 eV from measured ones on average, and anion vacancies' 0.5 eV; those tests had no host whose gap r²SCAN closes."}, "notes": ["Only the nearest neighbours are listed, so longer bonds may be left out."], "caution": "Some of these results are doubtful; see the notes after them.", "structure": {"cell": {"a": 3.257, "c": 40.257}, "sites": [["Al", "6c", 0, 0, 0.0873], ["Al", "6c", 0, 0, 0.1893], ["Al", "6c", 0, 0, 0.3087], ["C", "3a", 0, 0, 0], ["C", "6c", 0, 0, 0.1349], ["N", "6c", 0, 0, 0.2636]], "relaxed_in": "r²SCAN", "starting_structure": "a measured one from the Crystallography Open Database"}, "values": {"host_band_gap_eV": 0.41, "stable_charges": [1, 0], "further_charges_may_be_stable": true, "transition_levels": [{"charges": "+1/0", "above_valence_band_eV": null, "below_conduction_band_eV": null}]}, "ground_state": {"method": "r²SCAN", "program": "our DFT code", "energy_above_hull_meV_per_atom": 101, "magnetic_order": "none"}, "notes_on_the_results": {"notes": ["Charges from +1 to −1 were calculated, in a supercell of 99 atoms whose images lie 9.8 Å apart. There, at one mean-value k-point, away from Γ, VASP relaxed ten defect structures with PBEsol, and then, with r²SCAN, the best at each charge that the defect held. A relaxation stops, often at its first step in the second functional, once it is predicted to gain under 4 meV more in the first or 8 meV in the second, and that gain is counted. One that runs out of steps may have up to 50 meV left. The size correction (after Kumagai and Oba) uses a static permittivity of 12.2 to 13.2 by axis, from our DFT code's perturbation theory with r²SCAN. That functional gives this crystal next to no gap, so the permittivity is a rough one, from a coarse k-mesh that avoids the points of high symmetry, and with the response to a field in HSE06. Of two sites it is on the one that is lowest at a charge of +1, by 3.37 eV in PBEsol. Its other charges were started only there, and on another site its levels may differ.", "VASP then ran HSE06 on two of the defect's structures and on the perfect cell, with the atoms held. Those are the states that were stable in r²SCAN or might become so, and the hybrid hasn't tested any other charge. The valence-band top is the perfect cell's highest level, moved by r²SCAN's step from its k-point to the true top, and the gap of 0.4 eV is HSE06's by our DFT code.", "As the Fermi level rises through the gap, the defect's charge goes from +1 to 0. (+1/0) isn't settled: at a charge of 0, not every starting structure settled in the search for a distortion that traps its electron. It isn't known whether the defect can turn negative.", "Counting from the valence-band top, the study from r²SCAN's energies, in the same gap, has (+1/0) not settled.", "At a charge of +1, it has 4 Al at 1.88 to 1.90 Å, where C had 5 Al at 1.92 to 2.19 Å (of which 1 Al is now 2.60 Å away).", "In HSE06 some of the charge is in a band at a charge of 0, so that state is left out.", "At a charge of −1 the extra electrons spread widely from each of the search's usual starting structures that settled in PBEsol, whose conduction band lies too low. So four distorted starting structures were relaxed again at a k-point where that band lies 0.40 eV higher. The lowest structure that kept those electrons localised was relaxed in r²SCAN at the usual k-point, and kept them there too.", "These further numbers aren't settled. A state at a charge of 0 isn't counted, since some of the charge is in a band. If it is counted, then by HSE06's own states, at +1 and 0, (+1/0) lies 0.31 eV inside the conduction band. The energy of so spread an electron depends on the cell. At its one k-point, the perfect crystal's lowest empty level lies 0.56 eV above the conduction-band bottom, and the electron gains up to 0.12 eV by exchange with itself.", "In r²SCAN the crystal's bands meet or nearly do, so its step to the valence-band top is rough.", "The remaining notes are on the crystal's structure and ground state.", "The ground state's bands, in r²SCAN, touch or overlap only slightly, and that functional can close a real gap."]}, "run_times": {"this_property": ["Our DFT code, r²SCAN single point (11 atoms, 100 k-points): 5 s on 4 vCPUs (AMD EPYC).", "Our DFT code, HSE06 single point (11 atoms, 128 k-points): 14 s on 16 vCPUs (AMD EPYC).", "Our DFT code, r²SCAN single point with band energies (11 atoms, 196 k-points, bands at 4 k-points): 6 s on 4 vCPUs (AMD EPYC).", "Our DFT code, r²SCAN DFPT permittivity and Born charges with their ground state (11 atoms, 100 k-points): 41 s on 16 vCPUs (AMD EPYC).", "Our DFT code, HSE06 DFPT permittivity and Born charges with their ground state (11 atoms, 100 k-points): 31 min on 16 vCPUs (AMD EPYC).", "Our DFT code, r²SCAN DFPT Γ-point phonons with their ground state (11 atoms, 100 k-points): 2.1 min on 16 vCPUs (AMD EPYC).", "pydefect, finite-size charge corrections, 11 runs: 2 to 3 s each on 4 vCPUs (AMD EPYC), summing to 28 s.", "Its runs, timed or not, include those on the perfect crystal, and the semilocal search for the defect's structures."]}}